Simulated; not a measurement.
{"material": "amorphous Nb₂Sr₂O₇ on 4H-SiC", "family": "amorphous insulators on GaN and silicon carbide", "design": {"channel": "4H-SiC", "host": "Sr", "guest": "Nb", "share": 0.5, "nitrogen": 0}, "what": "one periodic stack of amorphous Nb₂Sr₂O₇ and 4H-SiC(0001), with two interfaces", "formula": "Nb16Sr16C120H24O68Si120", "method": "Quenched from the melt with the learned potential PET-MAD, and partly relaxed in r²SCAN with the channel's inner planes held. The barriers use this stack's line-up, HSE06 edges for the channel, and dielectric-dependent PBE0 edges for the vibrating glass. The channel is two mirrored halves, whose backs are capped with hydrogen and face each other across a gap.", "check_against_measurements": {"summary": "Barriers for holes were compared with 18 photoemission values from three groups, mostly of simple oxides on GaN. A change of insulator within one group's values was 0.63 eV off, against 1.03 eV for predicting no change, but among the metal oxides alone it was hardly better than predicting no change. Barriers for electrons failed the same check (1.6 eV off, no better than no change), and oxynitrides, the interface's own dipole and the other properties are unchecked.", "properties": {"barrier for holes": {"bar": "missed, with an error in a change of 0.63 eV, where 0.5 was allowed and predicting no change gives 1.03", "least_change_taken_as_resolved": "0.65 eV"}}, "failed": {"barrier for electrons": "an error in a change of 1.63 eV, against a bar of 0.50 and 1.60 for predicting no change"}}, "known_limit": "Against 12 measured cases on GaN and SiC, ten of this method's conduction edges were within about 0.8 eV, as often high as low. MgO's was about 3 eV too low, and that of an oxide of Al and Ti 1.5 eV too high. So a change in the barrier for electrons between insulators was no better than predicting none.", "caveats": ["By our own rule, a cell is partly crystallised if its cations' strongest Bragg peak is over half a perfect crystal's. Glassy ones have 0.15 to 0.4 of it, and some lie between.", "The hybrid's gaps of these glasses can miss those of real films by about 2 eV either way. Silica's is 9.9 eV against a measured 8.9 (Afanas'ev and Stesmans, 2000), and MgO's barriers on GaN are 2.3 eV for holes and 0.1 for electrons, against a measured 1.2 and 2.8 (Supardan and colleagues, 2019)."], "quench_ps": 13.8, "partly_crystallised": false, "strongest_bragg_peak_of_the_cations": 0.226, "barriers_ev": {"electrons": -0.014, "holes": 2.783}, "r2scan_gap_at_one_k_point_ev": 1.52, "largest_force_left_ev_angstrom": 0.088, "structure_from_learned_potential": {"lattice_angstrom": [[9.228, 5.328, 0.0], [-9.228, 5.328, 0.0], [0.0, 0.0, 46.695]], "sites_fractional": [["Si", 0.0001, 0.5014, 0.5868], ["Si", 0.1698, 0.8356, 0.5872], ["Si", 0.9993, 0.9987, 0.5909], ["Si", 0.167, 0.3354, 0.5867], ["Si", 0.3344, 0.6674, 0.5862], ["Si", 0.3307, 0.1652, 0.5883], ["Si", 0.5016, 0.5041, 0.587], ["Si", 0.6667, 0.8335, 0.5867], ["Si", 0.4991, 0.0003, 0.5861], ["Si", 0.6657, 0.334, 0.5873], ["Si", 0.8316, 0.6659, 0.5882], ["Si", 0.8337, 0.1718, 0.5869], ["C", 0.1674, 0.6673, 0.5736], ["C", 0.3337, 0.0009, 0.573], ["C", 0.1639, 0.1663, 0.5747], ["C", 0.3343, 0.5012, 0.5732], ["C", 0.5004, 0.8337, 0.5732], ["C", 0.4997, 0.3353, 0.5745], ["C", 0.6669, 0.6684, 0.5732], ["C", 0.8338, 0.0023, 0.5751], ["C", 0.6657, 0.1677, 0.5735], ["C", 0.833, 0.4994, 0.5737], ["C", 0.0012, 0.8343, 0.5748], ["C", 0.0007, 0.3356, 0.5731], ["Si", 0.1664, 0.6668, 0.533], ["Si", 0.333, 0.0002, 0.533], ["Si", 0.1656, 0.1659, 0.5339], ["Si", 0.3336, 0.5, 0.5329], ["Si", 0.5001, 0.8332, 0.5328], ["Si", 0.4999, 0.3338, 0.5336], ["Si", 0.6668, 0.6669, 0.533], ["Si", 0.8339, 0.0004, 0.5338], ["Si", 0.6664, 0.1669, 0.533], ["Si", 0.8332, 0.4999, 0.5333], ["Si", 0.0004, 0.834, 0.534], ["Si", 0.0, 0.3336, 0.5329], ["C", 0.1667, 0.5, 0.5196], ["C", 0.3333, 0.8333, 0.5196], ["C", 0.1667, 1.0, 0.5196], ["C", 0.3333, 0.3333, 0.5196], ["C", 0.5, 0.6667, 0.5196], ["C", 0.5, 0.1667, 0.5196], ["C", 0.6667, 0.5, 0.5196], ["C", 0.8333, 0.8333, 0.5196], ["C", 0.6667, 1.0, 0.5196], ["C", 0.8333, 0.3333, 0.5196], ["C", 0.0, 0.6667, 0.5196], ["C", 0.0, 0.1667, 0.5196], ["Si", 0.1667, 0.5, 0.479], ["Si", 0.3333, 0.8333, 0.479], ["Si", 0.1667, 1.0, 0.479], ["Si", 0.3333, 0.3333, 0.479], ["Si", 0.5, 0.6667, 0.479], ["Si", 0.5, 0.1667, 0.479], ["Si", 0.6667, 0.5, 0.479], ["Si", 0.8333, 0.8333, 0.479], ["Si", 0.6667, 1.0, 0.479], ["Si", 0.8333, 0.3333, 0.479], ["Si", 0.0, 0.6667, 0.479], ["Si", 0.0, 0.1667, 0.479], ["C", 0.1667, 0.6667, 0.4655], ["C", 0.3333, 0.0, 0.4655], ["C", 0.1667, 0.1667, 0.4655], ["C", 0.3333, 0.5, 0.4655], ["C", 0.5, 0.8333, 0.4655], ["C", 0.5, 0.3333, 0.4655], ["C", 0.6667, 0.6667, 0.4655], ["C", 0.8333, 0.0, 0.4655], ["C", 0.6667, 0.1667, 0.4655], ["C", 0.8333, 0.5, 0.4655], ["C", 0.0, 0.8333, 0.4655], ["C", 0.0, 0.3333, 0.4655], ["Si", 0.1667, 0.6667, 0.4251], ["Si", 0.3333, 0.0, 0.4251], ["Si", 0.1667, 0.1667, 0.4251], ["Si", 0.3333, 0.5, 0.4251], ["Si", 0.5, 0.8333, 0.4251], ["Si", 0.5, 0.3333, 0.4251], ["Si", 0.6667, 0.6667, 0.4251], ["Si", 0.8333, 0.0, 0.4251], ["Si", 0.6667, 0.1667, 0.4251], ["Si", 0.8333, 0.5, 0.4251], ["Si", 0.0, 0.8333, 0.4251], ["Si", 0.0, 0.3333, 0.4251], ["C", 1.0, 0.5, 0.4117], ["C", 0.1667, 0.8333, 0.4117], ["C", 0.0, 0.0, 0.4117], ["C", 0.1667, 0.3333, 0.4117], ["C", 0.3333, 0.6667, 0.4117], ["C", 0.3333, 0.1667, 0.4117], ["C", 0.5, 0.5, 0.4117], ["C", 0.6667, 0.8333, 0.4117], ["C", 0.5, 1.0, 0.4117], ["C", 0.6667, 0.3333, 0.4117], ["C", 0.8333, 0.6667, 0.4117], ["C", 0.8333, 0.1667, 0.4117], ["Si", 1.0, 0.5, 0.3712], ["Si", 0.1667, 0.8333, 0.3712], ["Si", 0.0, 0.0, 0.3712], ["Si", 0.1667, 0.3333, 0.3712], ["Si", 0.3333, 0.6667, 0.3712], ["Si", 0.3333, 0.1667, 0.3712], ["Si", 0.5, 0.5, 0.3712], ["Si", 0.6667, 0.8333, 0.3712], ["Si", 0.5, 1.0, 0.3712], ["Si", 0.6667, 0.3333, 0.3712], ["Si", 0.8333, 0.6667, 0.3712], ["Si", 0.8333, 0.1667, 0.3712], ["C", 0.1667, 0.6667, 0.3577], ["C", 0.3333, 0.0, 0.3577], ["C", 0.1667, 0.1667, 0.3577], ["C", 0.3333, 0.5, 0.3577], ["C", 0.5, 0.8333, 0.3577], ["C", 0.5, 0.3333, 0.3577], ["C", 0.6667, 0.6667, 0.3577], ["C", 0.8333, 0.0, 0.3577], ["C", 0.6667, 0.1667, 0.3577], ["C", 0.8333, 0.5, 0.3577], ["C", 0.0, 0.8333, 0.3577], ["C", 0.0, 0.3333, 0.3577], ["H", 0.1667, 0.6667, 0.3348], ["H", 0.3333, 0.0, 0.3348], ["H", 0.1667, 0.1667, 0.3348], ["H", 0.3333, 0.5, 0.3348], ["H", 0.5, 0.8333, 0.3348], ["H", 0.5, 0.3333, 0.3348], ["H", 0.6667, 0.6667, 0.3348], ["H", 0.8333, 0.0, 0.3348], ["H", 0.6667, 0.1667, 0.3348], ["H", 0.8333, 0.5, 0.3348], ["H", 0.0, 0.8333, 0.3348], ["H", 0.0, 0.3333, 0.3348], ["Si", 0.002, 0.5014, 0.9997], ["Si", 0.1655, 0.8337, 0.9988], ["Si", 0.0, 0.002, 0.0015], ["Si", 0.1658, 0.3342, 0.0012], ["Si", 0.3324, 0.6671, 0.0002], ["Si", 0.335, 0.1714, 0.0002], ["Si", 0.4999, 0.5005, 0.0002], ["Si", 0.6701, 0.8343, 0.9995], ["Si", 0.5008, 0.9975, 0.9977], ["Si", 0.6695, 0.3337, 0.9993], ["Si", 0.8352, 0.6685, 0.0006], ["Si", 0.8346, 0.1688, 0.0007], ["C", 0.1667, 0.6672, 0.0134], ["C", 0.3352, 0.0025, 0.0123], ["C", 0.1673, 0.1682, 0.0139], ["C", 0.3333, 0.5006, 0.0136], ["C", 0.5015, 0.8322, 0.0126], ["C", 0.5034, 0.3356, 0.0131], ["C", 0.667, 0.6667, 0.0133], ["C", 0.8332, 0.0016, 0.014], ["C", 0.6665, 0.1661, 0.0128], ["C", 0.8352, 0.5011, 0.0128], ["C", 1.0, 0.8352, 0.0138], ["C", 0.0004, 0.3351, 0.014], ["Si", 0.1666, 0.6668, 0.0537], ["Si", 0.3339, 0.0004, 0.0531], ["Si", 0.1668, 0.1667, 0.0542], ["Si", 0.3333, 0.5003, 0.054], ["Si", 0.5002, 0.8333, 0.0534], ["Si", 0.5009, 0.3336, 0.0538], ["Si", 0.6665, 0.6667, 0.0538], ["Si", 0.8329, 0.0001, 0.0541], ["Si", 0.6661, 0.1663, 0.0535], ["Si", 0.8338, 0.5001, 0.0537], ["Si", 0.0002, 0.8337, 0.054], ["Si", 0.0001, 0.3339, 0.0542], ["C", 0.1667, 0.5, 0.0673], ["C", 0.3333, 0.8333, 0.0673], ["C", 0.1667, 1.0, 0.0673], ["C", 0.3333, 0.3333, 0.0673], ["C", 0.5, 0.6667, 0.0673], ["C", 0.5, 0.1667, 0.0673], ["C", 0.6667, 0.5, 0.0673], ["C", 0.8333, 0.8333, 0.0673], ["C", 0.6667, 1.0, 0.0673], ["C", 0.8333, 0.3333, 0.0673], ["C", 0.0, 0.6667, 0.0673], ["C", 0.0, 0.1667, 0.0673], ["Si", 0.1667, 0.5, 0.1078], ["Si", 0.3333, 0.8333, 0.1078], ["Si", 0.1667, 1.0, 0.1078], ["Si", 0.3333, 0.3333, 0.1078], ["Si", 0.5, 0.6667, 0.1078], ["Si", 0.5, 0.1667, 0.1078], ["Si", 0.6667, 0.5, 0.1078], ["Si", 0.8333, 0.8333, 0.1078], ["Si", 0.6667, 1.0, 0.1078], ["Si", 0.8333, 0.3333, 0.1078], ["Si", 0.0, 0.6667, 0.1078], ["Si", 0.0, 0.1667, 0.1078], ["C", 0.1667, 0.6667, 0.1213], ["C", 0.3333, 0.0, 0.1213], ["C", 0.1667, 0.1667, 0.1213], ["C", 0.3333, 0.5, 0.1213], ["C", 0.5, 0.8333, 0.1213], ["C", 0.5, 0.3333, 0.1213], ["C", 0.6667, 0.6667, 0.1213], ["C", 0.8333, 0.0, 0.1213], ["C", 0.6667, 0.1667, 0.1213], ["C", 0.8333, 0.5, 0.1213], ["C", 0.0, 0.8333, 0.1213], ["C", 0.0, 0.3333, 0.1213], ["Si", 0.1667, 0.6667, 0.1618], ["Si", 0.3333, 0.0, 0.1618], ["Si", 0.1667, 0.1667, 0.1618], ["Si", 0.3333, 0.5, 0.1618], ["Si", 0.5, 0.8333, 0.1618], ["Si", 0.5, 0.3333, 0.1618], ["Si", 0.6667, 0.6667, 0.1618], ["Si", 0.8333, 0.0, 0.1618], ["Si", 0.6667, 0.1667, 0.1618], ["Si", 0.8333, 0.5, 0.1618], ["Si", 0.0, 0.8333, 0.1618], ["Si", 0.0, 0.3333, 0.1618], ["C", 1.0, 0.5, 0.1751], ["C", 0.1667, 0.8333, 0.1751], ["C", 0.0, 0.0, 0.1751], ["C", 0.1667, 0.3333, 0.1751], ["C", 0.3333, 0.6667, 0.1751], ["C", 0.3333, 0.1667, 0.1751], ["C", 0.5, 0.5, 0.1751], ["C", 0.6667, 0.8333, 0.1751], ["C", 0.5, 1.0, 0.1751], ["C", 0.6667, 0.3333, 0.1751], ["C", 0.8333, 0.6667, 0.1751], ["C", 0.8333, 0.1667, 0.1751], ["Si", 1.0, 0.5, 0.2157], ["Si", 0.1667, 0.8333, 0.2157], ["Si", 0.0, 0.0, 0.2157], ["Si", 0.1667, 0.3333, 0.2157], ["Si", 0.3333, 0.6667, 0.2157], ["Si", 0.3333, 0.1667, 0.2157], ["Si", 0.5, 0.5, 0.2157], ["Si", 0.6667, 0.8333, 0.2157], ["Si", 0.5, 1.0, 0.2157], ["Si", 0.6667, 0.3333, 0.2157], ["Si", 0.8333, 0.6667, 0.2157], ["Si", 0.8333, 0.1667, 0.2157], ["C", 0.1667, 0.6667, 0.2292], ["C", 0.3333, 0.0, 0.2292], ["C", 0.1667, 0.1667, 0.2292], ["C", 0.3333, 0.5, 0.2292], ["C", 0.5, 0.8333, 0.2292], ["C", 0.5, 0.3333, 0.2292], ["C", 0.6667, 0.6667, 0.2292], ["C", 0.8333, 0.0, 0.2292], ["C", 0.6667, 0.1667, 0.2292], ["C", 0.8333, 0.5, 0.2292], ["C", 0.0, 0.8333, 0.2292], ["C", 0.0, 0.3333, 0.2292], ["H", 0.1667, 0.6667, 0.2521], ["H", 0.3333, 0.0, 0.2521], ["H", 0.1667, 0.1667, 0.2521], ["H", 0.3333, 0.5, 0.2521], ["H", 0.5, 0.8333, 0.2521], ["H", 0.5, 0.3333, 0.2521], ["H", 0.6667, 0.6667, 0.2521], ["H", 0.8333, 0.0, 0.2521], ["H", 0.6667, 0.1667, 0.2521], ["H", 0.8333, 0.5, 0.2521], ["H", 0.0, 0.8333, 0.2521], ["H", 0.0, 0.3333, 0.2521], ["Sr", 0.1377, 0.8357, 0.7533], ["O", 0.1567, 0.8284, 0.9651], ["Nb", 0.1705, 0.5373, 0.9373], ["O", 0.336, 0.1945, 0.9652], ["O", 0.0039, 0.4982, 0.6226], ["O", 0.465, 0.336, 0.9104], ["Nb", 0.7385, 0.4834, 0.7127], ["O", 0.5245, 0.3442, 0.7994], ["O", 0.1766, 0.6495, 0.9088], ["O", 0.5738, 0.7039, 0.8014], ["O", 0.8878, 0.7021, 0.7091], ["O", 0.3386, 0.5171, 0.6685], ["O", 0.9963, 0.8663, 0.9121], ["O", 0.051, 0.86, 0.8554], ["O", 0.3056, 0.6701, 0.8157], ["Sr", 0.4486, 0.318, 0.6562], ["O", 0.1003, 0.1567, 0.8625], ["O", 0.8486, 0.0066, 0.9191], ["O", 0.868, 0.9604, 0.7049], ["O", 0.4914, 0.9884, 0.6213], ["Sr", 0.8284, 0.025, 0.6566], ["O", 0.4842, 0.4894, 0.965], ["O", 0.3513, 0.9975, 0.6748], ["O", 0.9894, 0.0097, 0.966], ["O", 0.5368, 0.3525, 0.7082], ["Sr", 0.2836, 0.8714, 0.8437], ["O", 0.7918, 0.3707, 0.7311], ["Nb", 0.7898, 0.32, 0.9317], ["O", 0.296, 0.043, 0.8854], ["O", 0.0014, 0.3627, 0.6689], ["Nb", 0.1107, 0.0072, 0.8814], ["O", 0.1609, 0.3316, 0.9656], ["O", 0.0641, 0.3558, 0.8114], ["O", 0.2767, 0.5187, 0.7599], ["O", 0.0045, 0.4934, 0.964], ["O", 0.3136, 0.9236, 0.7939], ["Sr", 0.3525, 0.6733, 0.7119], ["Sr", 0.5755, 0.8824, 0.9214], ["Sr", 0.7703, 0.4133, 0.7819], ["O", 0.7028, 0.1787, 0.6735], ["O", 0.2905, 0.4726, 0.918], ["O", 0.8267, 0.6367, 0.8122], ["O", 0.9875, 0.989, 0.6254], ["O", 0.0467, 0.5891, 0.7776], ["O", 0.6547, 0.8225, 0.6224], ["O", 0.5735, 0.1401, 0.7735], ["O", 0.8334, 0.1939, 0.6218], ["O", 0.4762, 0.7909, 0.8651], ["Nb", 0.8349, 0.8131, 0.9387], ["O", 0.8599, 0.9207, 0.8178], ["O", 0.1884, 0.8353, 0.6226], ["Sr", 0.094, 0.1295, 0.8101], ["O", 0.1595, 0.1768, 0.9205], ["O", 0.3571, 0.8676, 0.7346], ["Nb", 0.8089, 0.3283, 0.6502], ["O", 0.5022, 0.5205, 0.6227], ["Sr", 0.3249, 0.0035, 0.9358], ["Nb", 0.1638, 0.4948, 0.6489], ["O", 0.337, 0.6678, 0.6219], ["Nb", 0.3493, 0.8713, 0.6493], ["Sr", 0.4959, 0.8723, 0.7749], ["Nb", 0.3566, 0.3518, 0.937], ["Sr", 0.1038, 0.3819, 0.8689], ["Nb", 0.4054, 0.136, 0.791], ["O", 0.8179, 0.4553, 0.9054], ["Nb", 0.1696, 0.5281, 0.7906], ["O", 0.3174, 0.6561, 0.9645], ["O", 0.1695, 0.3607, 0.6218], ["Nb", 0.7793, 0.7948, 0.7246], ["O", 0.6896, 0.8357, 0.9645], ["O", 0.6965, 0.7099, 0.9137], ["O", 0.8877, 0.8523, 0.7614], ["O", 0.7001, 0.566, 0.7479], ["O", 0.5027, 0.9858, 0.9635], ["O", 0.5984, 0.7651, 0.7364], ["Sr", 0.981, 0.7591, 0.6569], ["O", 0.8034, 0.4776, 0.6729], ["Sr", 0.5322, 0.1054, 0.7157], ["Sr", 0.4501, 0.3289, 0.8566], ["O", 0.2736, 0.1467, 0.7661], ["Nb", 0.7767, 0.76, 0.7964], ["Sr", 0.8338, 0.6533, 0.8751], ["Sr", 0.4449, 0.4261, 0.7557], ["O", 0.8188, 0.6543, 0.6219], ["O", 0.1962, 0.6762, 0.6678], ["O", 0.3289, 0.4671, 0.8479], ["O", 0.6839, 0.3357, 0.9641], ["O", 0.6695, 0.3287, 0.6229], ["O", 0.8511, 0.1806, 0.9653], ["Nb", 0.5275, 0.6762, 0.65], ["O", 0.4902, 0.8213, 0.668], ["O", 0.6458, 0.6836, 0.6789], ["O", 0.6654, 0.1533, 0.9149], ["O", 0.3165, 0.1173, 0.8281], ["Nb", 0.9914, 0.1611, 0.9384], ["O", 0.3282, 0.158, 0.6221], ["Nb", 0.4782, 0.654, 0.8412], ["O", 0.6118, 0.6075, 0.8546], ["O", 0.8352, 0.6796, 0.9654], ["O", 0.9927, 0.3316, 0.9199]]}, "structure_after_r2scan": {"lattice_angstrom": [[9.228, 5.328, 0.0], [-9.228, 5.328, 0.0], [0.0, 0.0, 46.695]], "sites_fractional": [["Si", 0.9994, 0.4999, 0.5864], ["Si", 0.1694, 0.8344, 0.587], ["Si", 0.9982, 0.9962, 0.5905], ["Si", 0.1664, 0.3339, 0.5861], ["Si", 0.3336, 0.6658, 0.5858], ["Si", 0.331, 0.1652, 0.5884], ["Si", 0.501, 0.5024, 0.5866], ["Si", 0.6652, 0.8314, 0.5863], ["Si", 0.4984, 0.9986, 0.5859], ["Si", 0.667, 0.3328, 0.5866], ["Si", 0.8304, 0.6637, 0.5878], ["Si", 0.8335, 0.1693, 0.5864], ["C", 0.1667, 0.6661, 0.5736], ["C", 0.3333, 0.0004, 0.5732], ["C", 0.1638, 0.1649, 0.5748], ["C", 0.3339, 0.4998, 0.573], ["C", 0.4996, 0.8324, 0.5731], ["C", 0.5004, 0.3344, 0.5745], ["C", 0.6664, 0.6672, 0.5731], ["C", 0.8328, 0.0001, 0.5749], ["C", 0.6653, 0.1657, 0.5734], ["C", 0.8331, 0.4984, 0.5734], ["C", 0.0005, 0.8323, 0.5748], ["C", 1.0, 0.334, 0.573], ["Si", 0.1664, 0.6665, 0.533], ["Si", 0.3329, 0.0001, 0.5331], ["Si", 0.1656, 0.1657, 0.5339], ["Si", 0.3336, 0.4999, 0.5328], ["Si", 0.4998, 0.8329, 0.5327], ["Si", 0.5001, 0.3336, 0.5335], ["Si", 0.6666, 0.6667, 0.533], ["Si", 0.8336, 1.0, 0.5337], ["Si", 0.6662, 0.1664, 0.5329], ["Si", 0.8333, 0.4997, 0.5331], ["Si", 0.0003, 0.8335, 0.5339], ["Si", 0.9998, 0.3333, 0.5328], ["C", 0.1667, 0.5, 0.5196], ["C", 0.3333, 0.8333, 0.5196], ["C", 0.1667, 1.0, 0.5196], ["C", 0.3333, 0.3333, 0.5196], ["C", 0.5, 0.6667, 0.5196], ["C", 0.5, 0.1667, 0.5196], ["C", 0.6667, 0.5, 0.5196], ["C", 0.8333, 0.8333, 0.5196], ["C", 0.6667, 1.0, 0.5196], ["C", 0.8333, 0.3333, 0.5196], ["C", 0.0, 0.6667, 0.5196], ["C", 0.0, 0.1667, 0.5196], ["Si", 0.1667, 0.5, 0.479], ["Si", 0.3333, 0.8333, 0.479], ["Si", 0.1667, 1.0, 0.479], ["Si", 0.3333, 0.3333, 0.479], ["Si", 0.5, 0.6667, 0.479], ["Si", 0.5, 0.1667, 0.479], ["Si", 0.6667, 0.5, 0.479], ["Si", 0.8333, 0.8333, 0.479], ["Si", 0.6667, 1.0, 0.479], ["Si", 0.8333, 0.3333, 0.479], ["Si", 0.0, 0.6667, 0.479], ["Si", 0.0, 0.1667, 0.479], ["C", 0.1667, 0.6667, 0.4655], ["C", 0.3333, 0.0, 0.4655], ["C", 0.1667, 0.1667, 0.4655], ["C", 0.3333, 0.5, 0.4655], ["C", 0.5, 0.8333, 0.4655], ["C", 0.5, 0.3333, 0.4655], ["C", 0.6667, 0.6667, 0.4655], ["C", 0.8333, 0.0, 0.4655], ["C", 0.6667, 0.1667, 0.4655], ["C", 0.8333, 0.5, 0.4655], ["C", 0.0, 0.8333, 0.4655], ["C", 0.0, 0.3333, 0.4655], ["Si", 0.1667, 0.6667, 0.4251], ["Si", 0.3333, 0.0, 0.4251], ["Si", 0.1667, 0.1667, 0.4251], ["Si", 0.3333, 0.5, 0.4251], ["Si", 0.5, 0.8333, 0.4251], ["Si", 0.5, 0.3333, 0.4251], ["Si", 0.6667, 0.6667, 0.4251], ["Si", 0.8333, 0.0, 0.4251], ["Si", 0.6667, 0.1667, 0.4251], ["Si", 0.8333, 0.5, 0.4251], ["Si", 0.0, 0.8333, 0.4251], ["Si", 0.0, 0.3333, 0.4251], ["C", 1.0, 0.5, 0.4117], ["C", 0.1667, 0.8333, 0.4117], ["C", 0.0, 0.0, 0.4117], ["C", 0.1667, 0.3333, 0.4117], ["C", 0.3333, 0.6667, 0.4117], ["C", 0.3333, 0.1667, 0.4117], ["C", 0.5, 0.5, 0.4117], ["C", 0.6667, 0.8333, 0.4117], ["C", 0.5, 1.0, 0.4117], ["C", 0.6667, 0.3333, 0.4117], ["C", 0.8333, 0.6667, 0.4117], ["C", 0.8333, 0.1667, 0.4117], ["Si", 1.0, 0.5, 0.3712], ["Si", 0.1667, 0.8333, 0.3712], ["Si", 0.0, 0.0, 0.3712], ["Si", 0.1667, 0.3333, 0.3712], ["Si", 0.3333, 0.6667, 0.3712], ["Si", 0.3333, 0.1667, 0.3712], ["Si", 0.5, 0.5, 0.3712], ["Si", 0.6667, 0.8333, 0.3712], ["Si", 0.5, 1.0, 0.3712], ["Si", 0.6667, 0.3333, 0.3712], ["Si", 0.8333, 0.6667, 0.3712], ["Si", 0.8333, 0.1667, 0.3712], ["C", 0.1667, 0.6667, 0.3577], ["C", 0.3333, 0.0, 0.3577], ["C", 0.1667, 0.1667, 0.3577], ["C", 0.3333, 0.5, 0.3577], ["C", 0.5, 0.8333, 0.3577], ["C", 0.5, 0.3333, 0.3577], ["C", 0.6667, 0.6667, 0.3577], ["C", 0.8333, 0.0, 0.3577], ["C", 0.6667, 0.1667, 0.3577], ["C", 0.8333, 0.5, 0.3577], ["C", 0.0, 0.8333, 0.3577], ["C", 0.0, 0.3333, 0.3577], ["H", 0.1667, 0.6667, 0.3348], ["H", 0.3333, 0.0, 0.3348], ["H", 0.1667, 0.1667, 0.3348], ["H", 0.3333, 0.5, 0.3348], ["H", 0.5, 0.8333, 0.3348], ["H", 0.5, 0.3333, 0.3348], ["H", 0.6667, 0.6667, 0.3348], ["H", 0.8333, 0.0, 0.3348], ["H", 0.6667, 0.1667, 0.3348], ["H", 0.8333, 0.5, 0.3348], ["H", 0.0, 0.8333, 0.3348], ["H", 0.0, 0.3333, 0.3348], ["Si", 0.0007, 0.5002, 0.9997], ["Si", 0.1653, 0.8335, 0.9983], ["Si", 0.9991, 0.0005, 0.0016], ["Si", 0.165, 0.3331, 0.0011], ["Si", 0.3315, 0.6661, 0.9998], ["Si", 0.3337, 0.1704, 0.0003], ["Si", 0.4992, 0.4998, 0.0001], ["Si", 0.6693, 0.8334, 0.9997], ["Si", 0.5005, 0.9968, 0.9979], ["Si", 0.6681, 0.3323, 0.9992], ["Si", 0.8342, 0.667, 0.0008], ["Si", 0.8336, 0.1679, 0.0006], ["C", 0.1662, 0.6669, 0.013], ["C", 0.3346, 0.0019, 0.0121], ["C", 0.1662, 0.1672, 0.0138], ["C", 0.3327, 0.5, 0.0133], ["C", 0.5005, 0.8311, 0.0124], ["C", 0.5025, 0.3348, 0.013], ["C", 0.6662, 0.6657, 0.0132], ["C", 0.8326, 0.0009, 0.0138], ["C", 0.6659, 0.1654, 0.0128], ["C", 0.8341, 0.4999, 0.0127], ["C", 0.9996, 0.8341, 0.0136], ["C", 0.9998, 0.3343, 0.0138], ["Si", 0.1665, 0.6667, 0.0536], ["Si", 0.3337, 0.0003, 0.0531], ["Si", 0.1664, 0.1664, 0.0542], ["Si", 0.3331, 0.5002, 0.0539], ["Si", 0.5, 0.8328, 0.0534], ["Si", 0.5008, 0.3334, 0.0537], ["Si", 0.6663, 0.6664, 0.0538], ["Si", 0.8327, 0.0, 0.0541], ["Si", 0.666, 0.1661, 0.0535], ["Si", 0.8336, 0.4999, 0.0537], ["Si", 0.0002, 0.8335, 0.0539], ["Si", 1.0, 0.3337, 0.0541], ["C", 0.1667, 0.5, 0.0673], ["C", 0.3333, 0.8333, 0.0673], ["C", 0.1667, 1.0, 0.0673], ["C", 0.3333, 0.3333, 0.0673], ["C", 0.5, 0.6667, 0.0673], ["C", 0.5, 0.1667, 0.0673], ["C", 0.6667, 0.5, 0.0673], ["C", 0.8333, 0.8333, 0.0673], ["C", 0.6667, 1.0, 0.0673], ["C", 0.8333, 0.3333, 0.0673], ["C", 0.0, 0.6667, 0.0673], ["C", 0.0, 0.1667, 0.0673], ["Si", 0.1667, 0.5, 0.1078], ["Si", 0.3333, 0.8333, 0.1078], ["Si", 0.1667, 1.0, 0.1078], ["Si", 0.3333, 0.3333, 0.1078], ["Si", 0.5, 0.6667, 0.1078], ["Si", 0.5, 0.1667, 0.1078], ["Si", 0.6667, 0.5, 0.1078], ["Si", 0.8333, 0.8333, 0.1078], ["Si", 0.6667, 1.0, 0.1078], ["Si", 0.8333, 0.3333, 0.1078], ["Si", 0.0, 0.6667, 0.1078], ["Si", 0.0, 0.1667, 0.1078], ["C", 0.1667, 0.6667, 0.1213], ["C", 0.3333, 0.0, 0.1213], ["C", 0.1667, 0.1667, 0.1213], ["C", 0.3333, 0.5, 0.1213], ["C", 0.5, 0.8333, 0.1213], ["C", 0.5, 0.3333, 0.1213], ["C", 0.6667, 0.6667, 0.1213], ["C", 0.8333, 0.0, 0.1213], ["C", 0.6667, 0.1667, 0.1213], ["C", 0.8333, 0.5, 0.1213], ["C", 0.0, 0.8333, 0.1213], ["C", 0.0, 0.3333, 0.1213], ["Si", 0.1667, 0.6667, 0.1618], ["Si", 0.3333, 0.0, 0.1618], ["Si", 0.1667, 0.1667, 0.1618], ["Si", 0.3333, 0.5, 0.1618], ["Si", 0.5, 0.8333, 0.1618], ["Si", 0.5, 0.3333, 0.1618], ["Si", 0.6667, 0.6667, 0.1618], ["Si", 0.8333, 0.0, 0.1618], ["Si", 0.6667, 0.1667, 0.1618], ["Si", 0.8333, 0.5, 0.1618], ["Si", 0.0, 0.8333, 0.1618], ["Si", 0.0, 0.3333, 0.1618], ["C", 1.0, 0.5, 0.1751], ["C", 0.1667, 0.8333, 0.1751], ["C", 0.0, 0.0, 0.1751], ["C", 0.1667, 0.3333, 0.1751], ["C", 0.3333, 0.6667, 0.1751], ["C", 0.3333, 0.1667, 0.1751], ["C", 0.5, 0.5, 0.1751], ["C", 0.6667, 0.8333, 0.1751], ["C", 0.5, 1.0, 0.1751], ["C", 0.6667, 0.3333, 0.1751], ["C", 0.8333, 0.6667, 0.1751], ["C", 0.8333, 0.1667, 0.1751], ["Si", 1.0, 0.5, 0.2157], ["Si", 0.1667, 0.8333, 0.2157], ["Si", 0.0, 0.0, 0.2157], ["Si", 0.1667, 0.3333, 0.2157], ["Si", 0.3333, 0.6667, 0.2157], ["Si", 0.3333, 0.1667, 0.2157], ["Si", 0.5, 0.5, 0.2157], ["Si", 0.6667, 0.8333, 0.2157], ["Si", 0.5, 1.0, 0.2157], ["Si", 0.6667, 0.3333, 0.2157], ["Si", 0.8333, 0.6667, 0.2157], ["Si", 0.8333, 0.1667, 0.2157], ["C", 0.1667, 0.6667, 0.2292], ["C", 0.3333, 0.0, 0.2292], ["C", 0.1667, 0.1667, 0.2292], ["C", 0.3333, 0.5, 0.2292], ["C", 0.5, 0.8333, 0.2292], ["C", 0.5, 0.3333, 0.2292], ["C", 0.6667, 0.6667, 0.2292], ["C", 0.8333, 0.0, 0.2292], ["C", 0.6667, 0.1667, 0.2292], ["C", 0.8333, 0.5, 0.2292], ["C", 0.0, 0.8333, 0.2292], ["C", 0.0, 0.3333, 0.2292], ["H", 0.1667, 0.6667, 0.2521], ["H", 0.3333, 0.0, 0.2521], ["H", 0.1667, 0.1667, 0.2521], ["H", 0.3333, 0.5, 0.2521], ["H", 0.5, 0.8333, 0.2521], ["H", 0.5, 0.3333, 0.2521], ["H", 0.6667, 0.6667, 0.2521], ["H", 0.8333, 0.0, 0.2521], ["H", 0.6667, 0.1667, 0.2521], ["H", 0.8333, 0.5, 0.2521], ["H", 0.0, 0.8333, 0.2521], ["H", 0.0, 0.3333, 0.2521], ["Sr", 0.1352, 0.825, 0.7539], ["O", 0.1592, 0.831, 0.9644], ["Nb", 0.167, 0.5343, 0.9374], ["O", 0.3326, 0.1933, 0.9651], ["O", 0.0026, 0.4965, 0.6225], ["O", 0.4595, 0.3303, 0.9105], ["Nb", 0.7411, 0.4699, 0.7141], ["O", 0.5248, 0.3311, 0.7998], ["O", 0.1706, 0.6401, 0.9079], ["O", 0.5709, 0.6881, 0.8014], ["O", 0.8813, 0.6928, 0.7086], ["O", 0.3356, 0.5144, 0.6682], ["O", 0.9924, 0.8637, 0.9124], ["O", 0.0505, 0.8506, 0.8561], ["O", 0.3037, 0.6582, 0.815], ["Sr", 0.4796, 0.3177, 0.6549], ["O", 0.0937, 0.1435, 0.8619], ["O", 0.8464, 0.0051, 0.9189], ["O", 0.8455, 0.9513, 0.7063], ["O", 0.4898, 0.9853, 0.6212], ["Sr", 0.8262, 0.0143, 0.656], ["O", 0.485, 0.49, 0.9647], ["O", 0.3555, 0.9966, 0.6748], ["O", 0.9888, 0.0075, 0.9659], ["O", 0.5406, 0.3443, 0.7094], ["Sr", 0.2818, 0.8595, 0.8443], ["O", 0.7948, 0.3547, 0.7314], ["Nb", 0.7867, 0.3136, 0.9323], ["O", 0.2963, 0.0375, 0.8851], ["O", 0.0017, 0.3591, 0.6688], ["Nb", 0.1097, 0.9997, 0.8817], ["O", 0.1599, 0.3297, 0.9653], ["O", 0.0541, 0.3432, 0.8116], ["O", 0.2674, 0.4979, 0.7603], ["O", 0.0016, 0.4909, 0.9638], ["O", 0.3088, 0.9111, 0.7941], ["Sr", 0.3437, 0.6586, 0.7118], ["Sr", 0.5727, 0.8782, 0.9226], ["Sr", 0.7714, 0.3965, 0.7828], ["O", 0.7013, 0.1695, 0.6727], ["O", 0.2862, 0.4676, 0.9177], ["O", 0.8298, 0.6239, 0.8118], ["O", 0.9838, 0.9826, 0.6249], ["O", 0.0471, 0.577, 0.7764], ["O", 0.6506, 0.8184, 0.6222], ["O", 0.5702, 0.1245, 0.7742], ["O", 0.8344, 0.1885, 0.6216], ["O", 0.4731, 0.779, 0.8638], ["Nb", 0.8323, 0.8095, 0.9394], ["O", 0.8589, 0.9044, 0.8169], ["O", 0.1882, 0.8337, 0.6225], ["Sr", 0.0902, 0.1206, 0.8099], ["O", 0.1565, 0.1736, 0.9197], ["O", 0.3552, 0.855, 0.735], ["Nb", 0.8121, 0.3208, 0.6499], ["O", 0.5005, 0.5172, 0.6224], ["Sr", 0.3315, 0.0102, 0.936], ["Nb", 0.1637, 0.4921, 0.6482], ["O", 0.3351, 0.665, 0.6217], ["Nb", 0.3491, 0.8686, 0.6491], ["Sr", 0.489, 0.8571, 0.7754], ["Nb", 0.3554, 0.3507, 0.9376], ["Sr", 0.1072, 0.372, 0.8703], ["Nb", 0.4033, 0.1247, 0.791], ["O", 0.8145, 0.4472, 0.9056], ["Nb", 0.1651, 0.5135, 0.7907], ["O", 0.3165, 0.6547, 0.964], ["O", 0.1671, 0.3594, 0.6212], ["Nb", 0.77, 0.7803, 0.7237], ["O", 0.6885, 0.8339, 0.9645], ["O", 0.6955, 0.7079, 0.9139], ["O", 0.8794, 0.8388, 0.7606], ["O", 0.708, 0.5495, 0.75], ["O", 0.5025, 0.9841, 0.9636], ["O", 0.5824, 0.7246, 0.7368], ["Sr", 0.9768, 0.7432, 0.6562], ["O", 0.7967, 0.4652, 0.6733], ["Sr", 0.5332, 0.0927, 0.7154], ["Sr", 0.4491, 0.3163, 0.8567], ["O", 0.2744, 0.1367, 0.7658], ["Nb", 0.7748, 0.743, 0.7959], ["Sr", 0.8307, 0.6477, 0.8765], ["Sr", 0.4504, 0.4236, 0.7561], ["O", 0.814, 0.648, 0.6215], ["O", 0.1926, 0.6734, 0.6673], ["O", 0.3254, 0.4506, 0.8459], ["O", 0.6791, 0.3312, 0.964], ["O", 0.6753, 0.3262, 0.6224], ["O", 0.8479, 0.1778, 0.9651], ["Nb", 0.5249, 0.6707, 0.6496], ["O", 0.4868, 0.8159, 0.6681], ["O", 0.6459, 0.6802, 0.6784], ["O", 0.6626, 0.1482, 0.9147], ["O", 0.3132, 0.1058, 0.8279], ["Nb", 0.9898, 0.1566, 0.9387], ["O", 0.3315, 0.1633, 0.6223], ["Nb", 0.4756, 0.6403, 0.8407], ["O", 0.609, 0.595, 0.8545], ["O", 0.8335, 0.6755, 0.9653], ["O", 0.9894, 0.3261, 0.9201]]}, "definitions": "The barrier for holes is the channel's valence edge less the insulator's, and that for electrons is the insulator's conduction edge less the channel's. By our own rule, the glass's valence edge passes over one filled level for every 20 anions, which in oxides usually puts it 0.2 to 0.7 eV under the highest, and with nitrogen can put it further. Its conduction edge passes over up to as many empty levels that are spread over fewer than ten atoms.", "run_times": ["r²SCAN and HSE06 on the channel's crystal (8 atoms): 8 s on 16 vCPUs (Intel Xeon).", "melt, quench and vibrations of the glass with PET-MAD, 6 runs (99 atoms): 1,498 to 3,215 s each on 4 vCPUs (AMD EPYC).", "r²SCAN relaxation of the glass in the DFT code, 6 runs (99 atoms): 225 to 737 s each on 16 vCPUs (AMD EPYC, Intel Xeon).", "levels of the glass in the DFT code, once with HSE06 and twice with dielectric-dependent PBE0, 6 runs (99 atoms): 317 to 440 s each on 16 vCPUs (AMD EPYC, Intel Xeon).", "melt and quench of the insulator on the channel with PET-MAD, 10 runs (268 atoms): 671 to 1,529 s each on 16 vCPUs (AMD EPYC, Intel Xeon).", "r²SCAN relaxation of the stack in the DFT code, 10 runs (364 atoms): 271 to 565 s each on 16 vCPUs (AMD EPYC, Intel Xeon)."]}